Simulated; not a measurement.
{"formula": "MgZn2TeO6", "space_group": "C2/c", "property": "barrier to an ion's migration", "of": {"ion": "Mg", "charge": 2, "mechanism": "vacancy", "path": "the easiest"}, "method": {"name": "HSE06 in a supercell, on paths from nudged elastic bands in the learned potential PET-MAD", "program": "The DFT code, with UPET 0.3.1 and ASE 3.30 for the paths", "known_error": "In our tests on 21 barriers of charged defects in insulators, nearly all of them vacancies, HSE06 missed the measured one by 0.16 eV on average and was too low in 17, where r²SCAN missed by 0.13 eV."}, "notes": ["The barrier is the least energy, above the lowest form of one isolated vacancy, at which the hops that were found join into an endless path. The energy to make the vacancy, its binding to other defects, and zero-point motion are left out.", "The supercell has 60 atoms and repeats every 8.9 Å, with the crystal's lattice held. The vacancy is made by removing Mg²⁺, against a uniform background charge, so no polaron goes with it. The lattice is r²SCAN's, and HSE06's own could give another barrier. The potential has no notion of charge, so its own energies may be those of another charge.", "The potential's own figures and the size corrections come from structures that the learned potential PET-MAD relaxed and DFT didn't. The potential was trained on r²SCAN, and has no notion of charge.", "Each energy has its own size correction, for the strain between the defect and its periodic copies, which the potential finds in a cell of 300 atoms. By a sum over point charges, the charge's interaction with its copies makes the barrier too high by about 0.8 eV divided by the static permittivity, which wasn't calculated.", "HSE06 samples the supercell's whole zone with one special k-point.", "The search follows a limited number of forms and hops, and can miss a lower path.", "Fixed settings of the search for hops, unless a run says otherwise: BFGS relaxes the defect's forms to 0.015 eV/Å or for 150 steps, whichever comes first. Each hop is first relaxed halfway along, in up to 5 of the roomiest ways past the atoms in between. Only hops that may bear on a barrier, and a few more, get a band, by one of those ways. Another way gets one only if its middle lies below that band's top, so a lower way can be missed. A band starts with 5 to 9 images between its ends, and has springs of 1 eV/Å² and the improved tangent. FIRE moves it to 0.3 eV/Å or for 25 steps, and then, with its top image climbing and looser limits for the others, to 0.04 eV/Å or for 80 steps. A band that passes a resting place is split there. A top image that hasn't settled is then moved on its own, by BFGS. A hop is given up if its ends relax to other places, if over 0.12 eV/Å is left on its top image, or if an atom jumps over 2.2 Å between images. In a larger cell BFGS relaxes each form and saddle to 0.01 eV/Å or for 110 steps, with a saddle kept from moving along its unstable mode, or along its band if none is found. It counts as lost there if its fastest atom's distance to one of its 4 nearest neighbours changes by over 0.3 Å. Any band still running 120 minutes into the search is stopped, and so is any relaxation at 180 minutes.", "Fixed settings of the denser bands in PET-MAD: up to 12 hops that still have no saddle, and may decide the easiest path or the barrier that was asked for, get such bands from two starts, and keep the lower. Those have 7 to 35 images between their ends, whatever number the run has set, and springs of 5 eV/Å². FIRE moves them whole for up to 250 steps, and only then do their top images climb, by BFGS. They are given up 220 minutes into the search, and in this potential the search's other two limits on time are 180 minutes longer than usual.", "Fixed settings of DFT's correction of a hop: it takes up to 10 quasi-Newton steps, which start from the potential's force constants and move no atom over 0.2 Å. They end once the next is predicted to change the energy by under 0.02 eV, or 0.06 after the last that is allowed, and that change is added. A saddle whose first forces reach 0.15 eV/Å (rms) is also tested by a step off it, if any step is left. HSE06 takes its own such steps after the semilocal functional's, from that one's geometry and force constants wherever it has settled the cell.", "The values leave out spin–orbit coupling.", "The remaining notes are on the crystal's structure and ground state.", "The gap in r²SCAN is typically 20 to 30% too narrow, by our tests."], "caution": "Some of these results are doubtful; see the notes after them.", "values": {"barrier_eV": 1.72, "path_crosses_the_crystal": "along c", "hops_calculated_in_DFT": [{"between": "two Mg sites", "length_Å": 3.07, "direction": "in the bc plane", "saddle_above_the_lowest_form_eV": 1.72}], "neighbours_of_the_moving_ion": {"at_the_limiting_saddle": "2 O at 1.87 Å", "nearest_other_atom_there": "O at 2.28 Å", "nearest_O_there_had_they_not_moved": "1.46 Å", "nearest_O_when_it_is_on_its_lattice_site": "6 at 2.04 to 2.13 Å"}, "size_correction_in_the_barrier_eV": 0.19, "by_the_learned_potential_alone": {"barrier_eV": 1.7, "energies_along_the_limiting_hop_without_size_correction_eV": [0.01, 0.48, 1.22, 1.51, 1.16, 0.42, 0.0], "limiting_hop_bows_by_Å": 0.0}}, "structure": {"cell": {"a": 9.642, "b": 8.989, "c": 5.307, "beta": 97.73}, "sites": [["Mg", "4e", 0, 0.0862, 0.25], ["Zn", "8f", 0.1866, 0.4026, 0.2977], ["Te", "4e", 0, 0.7377, 0.25], ["O", "8f", 0.1047, 0.2463, 0.0799], ["O", "8f", 0.1086, 0.0973, 0.6258], ["O", "8f", 0.1258, 0.406, 0.6387]], "relaxed_in": "r²SCAN", "starting_structure": "a guess, made by putting other elements into another crystal's structure, and relaxing or resizing it with learned potentials"}, "ground_state": {"method": "r²SCAN", "program": "dft", "energy_above_hull_meV_per_atom": 0, "magnetic_order": "none"}, "notes_on_the_results": {"notes": ["For comparison, r²SCAN by the DFT code puts the limiting saddle 1.76 eV above the same form of the vacancy, with the same correction for the cell's size, where HSE06 has 1.72.", "On the vacancy as r²SCAN had relaxed it, HSE06 found forces of 0.32 eV/Å (rms), and took 1 step, which moved atoms by up to 0.05 Å. On the saddle as r²SCAN had relaxed it, HSE06 found forces of 0.29 eV/Å (rms), and took 1 step, which moved atoms by up to 0.03 Å.", "Of 2 candidate hops, the potential has a finished band for each. With no correction for the cell's size, it has the limiting hop's top at 1.51 eV. The lowest hop that this calculation left to the potential is one of 5.96 Å, with its top at 3.48 eV.", "HSE06's barrier was sought only for the easiest path. In the semilocal functional, the easiest path takes 1.76 eV, and joining hops into one network in all three directions takes 3.71 eV, by a calculation that rests partly on structures which only the potential relaxed. The search tries no hop longer than 6.3 Å, and the 3.71 eV hop is nearly that long, so it may have missed a lower path.", "In the supercell the potential has 1.51 eV for the saddle that limits its own easiest path, and on the same structures, with no atom moved, a second potential, PET-OMat, has 1.48 eV."]}, "run_times": {"this_property": ["HSE06 single point, 6 runs: from 15 s (20 atoms, 30 k-points) to 24 s (59 atoms, 1 k-point, charged cell) on 16 vCPUs (AMD EPYC), summing to 2.1 min.", "r²SCAN single point, 7 runs: from 8 s to 13 s (both of those: 59 atoms, 1 k-point, charged cell) on 4 vCPUs, summing to 75 s.", "The learned potential PET-MAD, relaxations and nudged elastic bands for a vacancy's hops, then single points of the smaller cell in PET-OMat (59 atoms, at least 2 paths, minima and saddles relaxed again with 299 atoms): 5.2 min on 16 vCPUs (AMD EPYC).", "The learned potential PET-MAD, finite-difference Hessian to precondition DFT's steps, 2 runs (59 atoms): 43 to 51 s each on 4 vCPUs.", "Together these used 2.1 vCPU-hours."]}}